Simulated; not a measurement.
{"step": "CH3C* → CH3* + C*", "face": "TiSi(210)", "about": "Part of a network of reactions for the thermal atomic layer deposition of TiSi on itself. The slab was cut from the crystal at rev-vdW-DF2's lattice (a = 6.520, b = 3.632, c = 4.994 Å), and is 8.2 Å thick, with its lowest 56% of atoms held and Si outermost. In rev-vdW-DF2 it had the lowest surface energy of 38 endings of 9 low-index faces that aren't polar, each in its smallest cell, at chemical potentials midway between those of the film's equilibria with its two neighbouring solids. In rev-vdW-DF2's tests of this slab with Cl, CO and an adatom, a finer k-mesh than the energies' moved an energy of adsorption by up to 0.005 eV (0.3%), a wider cell (where the site was the same) by 0.006 eV (0.4%), and more held layers by 0.03 eV (1.6%), where the percentages are of those energies' mean size.", "method": "Plane-wave PAW DFT in our DFT code. rev-vdW-DF2 made the structures and vibrations, from starts that learned potentials proposed, and r²SCAN+rVV10, optB88-vdW and RPBE are single points on those structures. optB88-vdW is close kin to rev-vdW-DF2, so their agreement shows little, and RPBE has no dispersion, so it binds large fragments too weakly. A star marks what is adsorbed. Each fragment is alone in its cell on a clean face, where a film that grows is crowded and rough. Energies are electronic, with no zero-point energy unless they say so. The slab is Ti32Si32, with its lowest 36 atoms held, in a cell of 0.97 nm² by 25 Å, with a dipole correction. Its k-mesh is 2×2 shifted for structures and 3×3 shifted for energies, which are extrapolated from a Gaussian smearing of 0.2 eV. Each energy had a search for lower electronic states. rev-vdW-DF2's also tested for a magnet, and the other methods have spin only where it found one. Wavenumbers are with the slab held still, so by the reduced mass the stretch of a bond to one of its atoms is too low, by up to about half where that atom is much the lighter. Reactants and products are each at their lowest found, and apart, from runs that aren't among those timed here. Atoms count as bonded within 1.22 times the sum of their covalent radii plus 0.1 Å, and hollows of different stacking aren't told apart.", "search": "The learned potential PET-MAD began 18 scans and 40 guesses with the bonds half made, and refined the lowest, which it also tried at 24 other places. Another learned potential climbed from 32 copies of the lowest tops. DFT tried 3 of the lowest paths, and a lower one may exist. Moves between sites and conformers are taken to be faster than the step. One calculator jumped between all these structures, which is the likely cause of any warning on its trajectory's energy.", "known_errors": ["Against 15 barriers of small molecules on Ru, Rh, Ir and NiAl, derived from measurements (three are those of functionals that match molecular beams, one of them RPBE), the mean absolute error was 0.41 eV (46% of the mean size) in rev-vdW-DF2, 0.50 (55%) in r²SCAN+rVV10, 0.35 (39%) in optB88-vdW and 0.16 (18%) in RPBE. On average rev-vdW-DF2 put the 7 from the gas 0.56 eV (77%) too low, the 5 splittings on the surface 0.29 eV (31%) too low and the 3 recombinations 0.28 eV (22%) too high. In rev-vdW-DF2, 29 differences between them of over 0.2 eV (0.87 on average) were 58% off, and 86% had the right sign. So rev-vdW-DF2 missed our pass mark (0.2 eV and 25%, with differences under 50% off and 85% right in sign). RPBE met it. Trends between faces are barely tested. No measured case had a halogen, a precursor or a large ligand, or was on Mo or a silicide.", "A random 162 steps were searched again on PET-MAD alone, about three times as hard and from another seed. In rev-vdW-DF2 its top was over 0.1 eV lower (about 14% of a typical barrier) in 24, and that much higher in 11. Only 10 of the lower ones were converged saddles that lead to the products, and those were at most 0.5 eV lower.", "As a test of the program alone, VASP made r²SCAN+rVV10 single points on the same structures for 1099 steps of smaller fragments without spin. Its barriers differed from our DFT code's by a mean 0.004 eV (0.6% of their mean size), and by at most 0.03."], "outcome": "The top is a saddle that was converged on DFT's forces, with a negative curvature along its mode. DFT relaxations from its two sides gave the structures before and after it. Those could stop at 0.05 eV/Å, so either may be a shelf and no true minimum.", "top_above_the_reactants_eV": {"rev-vdW-DF2": 2.1, "r²SCAN+rVV10": 2.23, "optB88-vdW": 2.02, "RPBE": 2.08, "range": "0.21 eV, 10% of their mean size (0.21 eV without RPBE)"}, "reaction_energy_eV": {"rev-vdW-DF2": 0.9, "r²SCAN+rVV10": 1.03, "optB88-vdW": 0.86, "RPBE": 1.1, "range": "0.24 eV, 25% of their mean size (0.17 eV without RPBE)", "signs": "agree"}, "rates": {"about": "By transition-state theory, at kT/h over the highest in free energy of the top and the two sides, with no tunnelling, diffusion or count of equivalent paths. Where two fragments meet, a constant is per site, and is to be multiplied by both coverages. The adsorbate's atoms vibrate harmonically on a rigid slab, with imaginary modes and those under 50 cm⁻¹ raised to that, which understates the entropy of what is loosely bound.", "°C": [200, 300, 400], "forward": {"rev-vdW-DF2_zero_point_change_to_the_top_eV": -0.09, "rev-vdW-DF2_prefactor_over_the_top_at_300_°C_per_s": "2.7e+13", "log10_rate_constant_per_s": {"rev-vdW-DF2": [-8.1, -4.3, -1.5], "r²SCAN+rVV10": [-9.5, -5.4, -2.5], "optB88-vdW": [-7.2, -3.5, -0.9], "RPBE": [-7.9, -4.1, -1.4], "range": [2.3, 1.9, 1.6], "range_without_RPBE": [2.3, 1.9, 1.6]}}, "backward": {"rev-vdW-DF2_zero_point_change_to_the_top_eV": -0.04, "rev-vdW-DF2_prefactor_over_the_top_at_300_°C_per_s": "2.6e+13", "log10_rate_constant_per_s": {"rev-vdW-DF2": [0.9, 3.2, 4.8], "r²SCAN+rVV10": [1.0, 3.2, 4.8], "optB88-vdW": [1.4, 3.6, 5.1], "RPBE": [3.3, 5.1, 6.4], "range": [2.4, 1.9, 1.6], "range_without_RPBE": [0.5, 0.4, 0.3]}}}, "in_rev-vdW-DF2": {"apart": {"CH3C*": "C to 1 Si and 2 Ti; C to 1 Ti; H to 1 Ti", "CH3*": "C to 1 Si and 2 Ti; H to 1 Ti", "C*": "C to 1 Si and 4 Ti"}, "along_the_path": {"before": {"eV_against_the_top_on_the_structures_mesh": -2.08, "parting_C1–C2_Å": 1.49, "bonded": "C to 1 Si and 2 Ti; C to 1 Ti; H to 1 Ti"}, "top": {"eV_against_the_top_on_the_structures_mesh": 0.0, "parting_C1–C2_Å": 2.45, "bonded": "C to 1 Si and 2 Ti; C to 1 Ti"}, "after": {"eV_against_the_top_on_the_structures_mesh": -0.95, "parting_C1–C2_Å": 3.52, "bonded": "C to 1 Si and 2 Ti; C to 1 Si and 1 Ti; H to 1 Ti"}}, "at_the_top": {"bonds_to_the_slab_Å": {"C1–Si(s)": [1.84], "C1–Ti(s)": [1.93, 1.99], "C2–Ti(s)": [2.29]}, "own_bonds_Å": {"C2–H3": 1.1, "C2–H4": 1.09, "C2–H5": 1.1}, "bader_charge_e": -1.84, "bader_charges_e": {"C1": -1.54, "C2": -0.32, "H3": 0.0, "H4": 0.01, "H5": 0.0}, "work_function_eV": {"clean": 4.59, "with_it": 4.78}, "d_band_centre_of_the_bonded_atoms_when_clean_eV": 1.05, "largest_move_of_a_slab_atom_Å": 0.26, "wavenumbers_cm-1": "234i 97 139 318 359 469 529 590 666 1050 1351 1400 2930 3029 3064", "structure_Å": "C1 0.00 0.00 0.51; C2 -1.86 0.10 2.11; H3 -2.40 -0.85 2.27; H4 -0.95 0.12 2.72; H5 -2.50 0.95 2.36; Ti(s) 1.09 -1.06 -0.77; Ti(s) -1.78 0.27 -0.17; Si(s) 0.41 1.75 0.09"}}, "notes_on_the_results": {"doubts": ["C* moves an atom of the slab by 1.02 Å, so it doesn't simply lie on the face as that was cut."]}, "run_times": ["a search for a fragment's poses with the learned potential PET-MAD (69 atoms): 136 s on 16 vCPUs (AMD EPYC).", "a search for a step's saddles with the learned potential PET-MAD (69 atoms): 361 s on 16 vCPUs (AMD EPYC).", "rev-vdW-DF2 search for a saddle and its ends in our DFT code, with the learned potential PET-MAD choosing the steps (69 atoms): 701 s on 16 vCPUs (AMD EPYC).", "rev-vdW-DF2 relaxation of a slab in our DFT code (64 atoms): 52 s on 16 vCPUs (Intel Xeon).", "rev-vdW-DF2 single point on a slab in our DFT code, with a search for lower electronic states, 3 runs (64 to 69 atoms): 60 to 227 s each on 16 vCPUs (AMD EPYC, Intel Xeon).", "r²SCAN+rVV10 single point on a slab in our DFT code, with a search for lower electronic states, 2 runs (64 to 69 atoms): 166 to 346 s each on 16 vCPUs (Intel Xeon).", "optB88-vdW single point on a slab in our DFT code, with a search for lower electronic states, 2 runs (64 to 69 atoms): 58 to 72 s each on 16 vCPUs (Intel Xeon).", "RPBE single point on a slab in our DFT code, with a search for lower electronic states, 2 runs (64 to 69 atoms): 32 to 38 s each on 16 vCPUs (Intel Xeon).", "searches for saddles and their ends with a learned potential, and not DFT (69 atoms): 30 s on one shared H100.", "rev-vdW-DF2 force constants of an adsorbate by finite differences in our DFT code (69 atoms): 246 s on 16 vCPUs (AMD EPYC)."]}